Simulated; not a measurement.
{"formula": "K2LiSnF6", "space_group": "R-3m", "property": "effective masses", "method": {"name": "r²SCAN without spin–orbit coupling or phonons, as the bare bands' conductivity masses, averaged over each edge's carriers at 300 K", "program": "The DFT code and BoltzTraP2 26.3.1", "known_error": "We have no test on bands as narrow as its holes', whose masses depend strongly on the functional, and whose real carriers often hop as small polarons, while in our tests the electrons' masses of 12 semiconductors were 8% off HSE06's."}, "notes": ["A carrier's mass is the harmonic mean over directions.", "The distance to the next band is the least at one k-point, among the states within 0.1 eV of the edge.", "Values are capped at 50 mₑ. A heavier mass is only rough, and the interpolation's noise can make it far too light.", "Coordinates of k are in the reciprocal axes of the conventional cell.", "The remaining notes are on the crystal's structure and ground state.", "The gap of a halide in r²SCAN is typically 25 to 35% too narrow, by our tests."], "structure": {"cell": {"a": 5.911, "c": 31.819}, "sites": [["K", "6c", 0, 0, 0.1174], ["K", "6c", 0, 0, 0.2688], ["Li", "6c", 0, 0, 0.3963], ["Sn", "3a", 0, 0, 0], ["Sn", "3b", 0, 0, 0.5], ["F", "18h", 0.1581, 0.8419, 0.4646], ["F", "18h", 0.1644, 0.8356, 0.0518]], "relaxed_in": "r²SCAN", "starting_structure": "a calculated one from the Open Quantum Materials Database"}, "values": {"electron_mass_mₑ": 1.4, "electron_masses_by_direction_mₑ": {"in the ab plane": 0.99, "along c": 6.2}, "electron_density_of_states_mass_mₑ": 1.5, "effective_density_of_conduction_states_at_300_K_per_cm3": 4.4e+19, "conduction_bottom_at": "zone-boundary point k = (0, 0, 1.5)", "distance_to_the_next_conduction_band_eV": 1.86, "hole_mass_mₑ": 20, "hole_masses_by_direction_mₑ": {"in the ab plane": 13, "along c": "over 50"}, "hole_density_of_states_mass_mₑ": 18, "effective_density_of_valence_states_at_300_K_per_cm3": 1.9e+21, "valence_top_at": "near k = (0.32, 0.35, 0.5)", "distance_to_the_next_valence_band_eV": 2.92}, "ground_state": {"method": "r²SCAN", "program": "dft", "energy_above_hull_meV_per_atom": 80, "magnetic_order": "none"}, "notes_on_the_results": {"notes": ["Holes, whose edge lies at a point near k = (0.32, 0.35, 0.5): 13.4 mₑ in the ab plane and 570 along c, with a harmonic mean of 19.8. Their density-of-states mass, with all bands and valleys, is 18.2 mₑ. At the edge's own wavevector, the next band lies 3.28 eV lower. Among the states within 0.1 eV of the edge, that vertical distance falls to about 2.92 eV."]}, "run_times": {"this_property": ["r²SCAN single point with band energies, 2 runs (20 atoms, 32 k-points): 13 s (bands at 1 k-point) and 24 s (bands at 28 k-points) on 4 vCPUs (Intel Xeon).", "r²SCAN single point with band energies, 4 runs (20 atoms, 32 k-points): from 13 s (bands at 33 k-points) to 99 s (bands at 320 k-points) on 16 vCPUs (Intel Xeon), summing to 2.6 min.", "BoltzTraP2, band interpolation and Boltzmann transport (20 atoms, 2 bands, 112 irreducible k-points): 3 s on 4 vCPUs (Intel Xeon).", "Together these used 45 vCPU-minutes."]}}